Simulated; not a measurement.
{"material": "amorphous SiO₂/largely crystalline HfO₂ with an oxide layer of 50% La and 50% Zr, at 3.6×10¹⁴ cations/cm²", "family": "thinner and thicker dipole layers between amorphous silica and largely crystalline hafnia", "design": {"dopant": "La", "codopant": "Zr", "share": 50, "cations": 4}, "added_cations_1e14_per_cm2": {"La": 1.81, "Zr": 1.81}, "method": "Learned potentials made this structure. NEP89 quenched the two films, and PET-MAD relaxed them, and then, with every mass set to 25 u, melted the middle of the stack at 5000 K, held it at 3200 K for 4.5 ps, cooled it to 1400 K in 9 ps and then to 100 K, and relaxed it. r²SCAN at 500 eV (PAW, Γ point, dipole correction) then relaxed it for up to 12 steps, towards 0.12 eV/Å. Atoms tagged 0 stayed where the potentials put them, and those tagged 2 moved as one body. The undoped stacks' and crystalline oxides' values were calculated beforehand in the DFT code, with the same PAW files. A threshold shift is the vacuum step of a blank, which is the same stack with a layer of HfO₂, less this stack's. The blank's layer has as many cations as this one. What HSE06 adds to the blank is taken from a blank with eight. No cell was tested for whether bonds still join the silica to the hafnia.", "check_against_measurements": "At this dose the method failed its check. With La, Al and Y, mean shifts from the blank were 0.165 V off, where predicting no shift gives 0.166, though the three came out in the measured order. From the stack with no layer, which wasn't the check's zero, they were 0.05 V off. The measured values were interpolated or scaled from other doses, and the other elements and quantities are unchecked at this one. Measured with La alone, in other stacks: −55 mV for each 10¹⁴/cm² (Suarez-Segovia et al., IEEE Electron Device Letters), and −0.35 V from a cap of unknown dose (Sato et al., VLSI Symposium 2008). No measured shift was compared for Zr.", "limits": "There is no silicon channel, gate metal or fixed charge, and the layer was put at the interface by hand. The potentials have no explicit long-range electrostatics. PET-MAD's energies favour large dipoles more than r²SCAN's do, so it probably exaggerates differences between layers. The slab's free faces can set its gap. The melt's height is fixed by an assumed volume for each oxide, which the added thickness mostly repeats.", "note": "This is one small glass. Its step scatters from glass to glass by 0.6 to 1.2 V, depending on the layer, so only the mean of many is a prediction. A state's shares are as the DFT code divides it among the atoms, and another division would give other shares.", "zero_of_the_shifts": "The blank only adds HfO₂ to HfO₂, which should shift nothing, yet its vacuum step lies 0.21 ± 0.05 V from that of the stack with no layer, for an unknown cause. So the zero of these shifts is unsure by about that much, and those from the blank were mostly more negative than the measured ones.", "threshold_shift_of_all_cells_V": {"mean": -0.257, "standard_error": 0.071, "cells": 127, "mean_from_the_stack_with_no_layer": -0.046}, "r2SCAN": {"vacuum_step_hafnia_less_silica_eV": -1.184, "slab_gap_eV": 3.69, "highest_filled_state_shares": {"Si": 0.0, "O": 0.94, "Hf": 0.05, "Zr": 0.0, "La": 0.0}, "lowest_empty_state_shares": {"Si": 0.0, "O": 0.42, "Hf": 0.58, "Zr": 0.0, "La": 0.01}, "threshold_shift_V": 0.518, "largest_force_left_eV_per_angstrom": 0.29, "dopants": {"La": {"effective_coordination_number": 4.95, "oxygen_bond_angstrom": 2.414, "share_of_its_oxygens_on_Si": 0.42, "share_of_its_oxygens_on_Hf": 0.58}, "Zr": {"effective_coordination_number": 4.97, "oxygen_bond_angstrom": 2.069, "share_of_its_oxygens_on_Si": 0.38, "share_of_its_oxygens_on_Hf": 0.62}}, "Si_O_Si_bridges": 42, "oxygens_on_one_Si": 12, "O_O_bonds": 0}, "structure_from_the_learned_potentials": {"cell_angstrom": [10.5, 10.5, 28.0], "elements": "Si O Si O O O O O O Si O O Si O O O Si O O O Si O O O Si O O O O O Si O Si Si Si Si Si Si O O O O O Si Si O O O Si O O Si O Si Si O O Si O Si O O O O Si O O O O O Si O O O O Hf O O O O Hf O O Hf O Hf Hf O O O O O Hf O Hf O Hf O Hf Hf Hf O Hf O Hf O Hf O Hf O O Hf O O Hf O Hf O O O O O O Hf Hf Hf Hf O O O O Hf O O O O O O O O O Hf O O O O O O O Zr Zr La O O La", "tags": "11010110011110111000000011111010111100011100100100101001100110111001000112222112122212121111211211121212221122211211221112111221122222221111221211111111111", "positions_angstrom": [[9.044, 1.638, 11.71], [10.172, 2.829, 11.764], [9.562, 9.841, 6.568], [10.477, 7.915, 11.419], [8.583, 8.67, 5.96], [10.363, 5.274, 10.505], [10.155, 8.02, 14.22], [3.155, 3.699, 8.123], [9.185, 4.072, 5.863], [2.98, 5.477, 11.589], [10.017, 0.249, 11.574], [9.038, 8.894, 16.349], [7.866, 8.214, 9.716], [2.905, 9.26, 7.855], [3.972, 2.267, 12.23], [5.64, 2.68, 10.22], [2.924, 9.826, 9.442], [1.441, 1.63, 7.558], [7.373, 2.01, 6.042], [2.531, 6.176, 7.573], [7.741, 3.559, 6.494], [5.068, 5.57, 7.852], [2.299, 7.861, 5.632], [6.284, 1.317, 8.314], [10.329, 9.202, 15.353], [1.188, 2.958, 9.805], [9.165, 9.206, 9.682], [2.45, 6.798, 12.3], [5.852, 0.452, 17.797], [8.574, 0.166, 7.585], [5.254, 9.156, 11.272], [7.752, 3.458, 8.15], [4.619, 1.552, 10.876], [6.997, 2.429, 9.286], [4.181, 3.539, 13.333], [6.389, 4.126, 15.499], [7.122, 0.737, 7.058], [2.515, 6.272, 5.955], [0.587, 4.054, 7.578], [3.466, 0.887, 9.851], [5.552, 3.687, 14.167], [3.376, 5.57, 9.998], [2.121, 0.061, 5.654], [1.067, 1.28, 5.99], [9.619, 6.491, 11.328], [4.037, 5.784, 5.478], [10.129, 0.573, 5.655], [1.387, 9.717, 10.039], [3.575, 5.255, 8.407], [0.416, 9.106, 7.079], [8.119, 1.911, 10.376], [7.108, 8.424, 6.659], [8.412, 1.691, 13.187], [5.492, 5.781, 6.292], [1.964, 9.177, 6.529], [6.651, 8.813, 10.551], [5.15, 8.319, 12.634], [1.657, 3.068, 8.295], [7.347, 8.009, 8.218], [0.572, 3.901, 10.963], [8.322, 6.827, 10.409], [6.373, 9.893, 6.499], [3.984, 8.893, 10.256], [1.851, 4.304, 11.846], [10.424, 9.38, 10.685], [0.985, 2.749, 5.28], [1.237, 5.369, 5.407], [5.374, 0.27, 11.498], [6.233, 7.219, 6.026], [6.572, 4.59, 5.966], [0.334, 4.105, 5.978], [9.282, 5.904, 12.776], [8.539, 1.076, 16.654], [2.37, 8.221, 20.899], [0.607, 3.288, 22.714], [4.119, 7.107, 21.186], [5.865, 5.701, 20.7], [2.498, 5.071, 17.118], [3.919, 1.913, 19.101], [7.624, 0.481, 22.651], [5.934, 2.578, 18.389], [4.115, 3.292, 22.712], [0.614, 0.479, 22.657], [4.113, 1.856, 21.188], [0.844, 5.742, 14.893], [0.619, 7.105, 21.192], [9.286, 7.978, 18.258], [7.611, 3.29, 22.71], [7.705, 1.871, 19.134], [7.987, 4.226, 15.03], [3.456, 9.598, 18.344], [5.904, 5.458, 16.315], [9.362, 4.44, 22.287], [7.309, 7.054, 14.58], [5.998, 5.859, 18.319], [2.358, 0.444, 20.702], [9.353, 0.748, 18.566], [2.935, 3.289, 14.345], [9.089, 6.268, 14.716], [2.361, 4.439, 22.287], [2.136, 0.653, 18.463], [5.863, 2.972, 20.892], [7.165, 10.006, 16.573], [4.112, 5.731, 22.654], [0.609, 1.854, 21.185], [4.126, 8.54, 22.714], [5.541, 7.953, 14.529], [0.44, 9.963, 18.181], [5.864, 4.441, 22.281], [7.619, 8.54, 22.712], [5.87, 8.224, 20.891], [5.343, 9.256, 18.843], [2.193, 2.348, 17.242], [9.362, 5.7, 20.707], [2.597, 3.78, 18.661], [6.084, 8.335, 17.258], [9.372, 9.692, 22.283], [9.373, 8.222, 20.899], [0.721, 4.383, 19.011], [3.62, 7.49, 15.104], [8.101, 9.638, 18.613], [0.624, 8.537, 22.72], [7.667, 6.992, 19.063], [1.909, 7.657, 14.025], [9.441, 4.702, 18.283], [7.615, 1.856, 21.181], [5.872, 9.689, 22.282], [0.561, 1.768, 19.162], [6.176, 9.752, 14.921], [5.867, 0.448, 20.7], [7.61, 5.733, 22.659], [7.619, 7.107, 21.186], [4.116, 0.481, 22.656], [2.36, 2.968, 20.902], [9.368, 0.447, 20.696], [2.356, 5.696, 20.704], [1.242, 8.635, 15.971], [6.232, 2.822, 16.465], [4.463, 7.222, 19.02], [9.319, 6.278, 17.009], [0.613, 5.729, 22.664], [2.371, 9.69, 22.288], [9.992, 3.555, 16.72], [9.361, 2.974, 20.894], [0.348, 2.75, 14.439], [2.062, 9.511, 13.394], [0.477, 7.273, 19.021], [10.354, 0.231, 14.845], [4.68, 4.297, 18.62], [1.456, 4.013, 15.665], [9.075, 2.31, 15.086], [1.541, 1.093, 13.271], [7.37, 4.334, 18.499], [4.231, 4.887, 12.43], [2.396, 7.434, 17.613]]}, "structure_after_r2SCAN": {"cell_angstrom": [10.5, 10.5, 28.0], "elements": "Si O Si O O O O O O Si O O Si O O O Si O O O Si O O O Si O O O O O Si O Si Si Si Si Si Si O O O O O Si Si O O O Si O O Si O Si Si O O Si O Si O O O O Si O O O O O Si O O O O Hf O O O O Hf O O Hf O Hf Hf O O O O O Hf O Hf O Hf O Hf Hf Hf O Hf O Hf O Hf O Hf O O Hf O O Hf O Hf O O O O O O Hf Hf Hf Hf O O O O Hf O O O O O O O O O Hf O O O O O O O Zr Zr La O O La", "tags": "11010110011110111000000011111010111100011100100100101001100110111001000112222112122212121111211211121212221122211211221112111221122222221111221211111111111", "positions_angstrom": [[9.067, 1.74, 11.62], [10.051, 3.044, 11.596], [9.562, 9.841, 6.568], [10.599, 8.036, 11.233], [8.583, 8.67, 5.96], [10.553, 5.417, 10.26], [10.345, 8.222, 13.916], [3.155, 3.699, 8.123], [9.185, 4.072, 5.863], [2.988, 5.551, 11.526], [10.083, 0.394, 11.47], [9.141, 9.129, 15.952], [7.893, 8.278, 9.698], [2.905, 9.26, 7.855], [4.006, 2.374, 12.062], [5.657, 2.769, 10.143], [2.953, 9.893, 9.394], [1.441, 1.63, 7.558], [7.373, 2.01, 6.042], [2.531, 6.176, 7.573], [7.741, 3.559, 6.494], [5.068, 5.57, 7.852], [2.299, 7.861, 5.632], [6.284, 1.317, 8.314], [10.493, 9.419, 15.03], [1.247, 2.974, 9.822], [9.147, 9.325, 9.648], [2.48, 6.924, 12.11], [5.922, 0.548, 17.352], [8.574, 0.166, 7.585], [5.265, 9.208, 11.233], [7.752, 3.458, 8.15], [4.663, 1.604, 10.757], [7.003, 2.446, 9.254], [4.316, 3.618, 13.153], [6.58, 4.235, 15.132], [7.122, 0.737, 7.058], [2.515, 6.272, 5.955], [0.587, 4.054, 7.578], [3.509, 0.955, 9.744], [5.775, 3.708, 13.819], [3.393, 5.591, 9.959], [2.121, 0.061, 5.654], [1.067, 1.28, 5.99], [9.797, 6.596, 11.135], [4.037, 5.784, 5.478], [10.129, 0.573, 5.655], [1.408, 9.888, 9.939], [3.575, 5.255, 8.407], [0.416, 9.106, 7.079], [8.103, 1.886, 10.312], [7.108, 8.424, 6.659], [8.458, 1.799, 13.101], [5.492, 5.781, 6.292], [1.964, 9.177, 6.529], [6.674, 8.828, 10.555], [5.086, 8.364, 12.575], [1.657, 3.068, 8.295], [7.347, 8.009, 8.218], [0.594, 4.024, 10.876], [8.428, 6.894, 10.326], [6.373, 9.893, 6.499], [4.006, 8.965, 10.202], [1.845, 4.396, 11.824], [10.457, 9.522, 10.579], [0.985, 2.749, 5.28], [1.237, 5.369, 5.407], [5.403, 0.332, 11.407], [6.233, 7.219, 6.026], [6.572, 4.59, 5.966], [0.334, 4.105, 5.978], [9.569, 5.946, 12.57], [8.722, 1.266, 16.328], [2.492, 8.226, 20.489], [0.729, 3.292, 22.304], [4.241, 7.112, 20.776], [5.986, 5.705, 20.29], [2.635, 5.12, 16.877], [4.011, 1.895, 18.705], [7.745, 0.485, 22.241], [6.055, 2.549, 17.986], [4.237, 3.296, 22.303], [0.735, 0.483, 22.247], [4.234, 1.861, 20.778], [1.105, 6.017, 14.684], [0.741, 7.109, 20.783], [9.418, 8.174, 17.836], [7.733, 3.295, 22.3], [7.804, 1.902, 18.749], [8.156, 4.428, 14.684], [3.661, 9.623, 17.986], [6.03, 5.556, 15.923], [9.483, 4.445, 21.878], [7.471, 7.221, 14.211], [6.186, 5.803, 17.966], [2.479, 0.449, 20.293], [9.456, 0.804, 18.202], [3.14, 3.372, 14.22], [9.23, 6.475, 14.452], [2.483, 4.444, 21.878], [2.295, 0.624, 18.062], [5.985, 2.976, 20.483], [7.305, 10.257, 16.084], [4.233, 5.736, 22.244], [0.731, 1.858, 20.776], [4.247, 8.544, 22.304], [5.696, 8.064, 14.452], [0.401, 9.814, 17.988], [5.986, 4.446, 21.872], [7.74, 8.545, 22.302], [5.991, 8.229, 20.481], [5.605, 9.249, 18.377], [2.319, 2.324, 16.888], [9.484, 5.705, 20.297], [2.721, 3.739, 18.3], [6.2, 8.497, 16.639], [9.494, 9.697, 21.874], [9.494, 8.226, 20.489], [0.855, 4.258, 18.75], [3.717, 7.626, 15.003], [8.066, 9.738, 18.188], [0.746, 8.542, 22.31], [7.756, 7.13, 18.66], [2.087, 7.859, 13.802], [9.706, 5.059, 18.058], [7.736, 1.861, 20.772], [5.994, 9.694, 21.873], [0.703, 1.702, 18.746], [6.345, 9.925, 14.465], [5.988, 0.452, 20.29], [7.732, 5.737, 22.25], [7.741, 7.112, 20.777], [4.237, 0.485, 22.246], [2.482, 2.973, 20.492], [9.489, 0.452, 20.286], [2.477, 5.7, 20.294], [1.373, 8.87, 15.734], [6.498, 2.931, 16.11], [4.679, 7.255, 18.567], [9.398, 6.527, 16.578], [0.735, 5.734, 22.255], [2.492, 9.694, 21.878], [10.208, 3.894, 16.362], [9.483, 2.979, 20.484], [0.509, 2.972, 14.1], [2.248, 9.699, 13.138], [0.435, 7.007, 18.587], [10.571, 0.453, 14.581], [4.866, 4.262, 18.22], [1.572, 4.225, 15.336], [9.263, 2.583, 14.85], [1.728, 1.28, 12.997], [7.673, 4.461, 18.139], [4.266, 5.013, 12.347], [2.566, 7.463, 17.235]]}, "run_times": ["melt and quench of 2 cells with the learned potential PET-MAD, 64 runs (155 atoms): 3,767 to 5,596 s each on 4 vCPUs (AMD EPYC, Intel Xeon).", "r²SCAN relaxation, 128 runs (155 atoms): 109 to 782 s each on 16 vCPUs (AMD EPYC, Intel Xeon).", "HSE06 single point, 3 runs (155 atoms): 532 to 714 s each on 16 vCPUs (AMD EPYC, Intel Xeon)."]}